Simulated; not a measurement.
{"formula": "PdRhF6", "space_group": "R-3", "property": "dielectric response", "method": {"name": "PBEsol+U (U = 3.5 eV on Pd) perturbation theory, at 0 K", "program": "dft", "known_error": "In our tests of PBEsol on magnetic insulators, nearly all with a U, the electronic permittivity was typically 17% above the measured one (17 crystals, whose mean errors ran from 5 to 40%), and the static one typically 15% off, mostly too high, and at worst by about 43% (19, many measured at room temperature), but no tested crystal had a moment on a 4d or 5d metal."}, "notes": ["The remaining notes are on the crystal's structure and ground state.", "r²SCAN can choose the wrong magnetic order, or give one to a crystal that really has none."], "caution": "Some of these results are doubtful; see the notes after them.", "values": {"static_permittivity": null, "electronic_permittivity": null, "ionic_permittivity": null, "refractive_index": null, "principal_refractive_indices": null, "birefringence": null, "reflectance_below_the_gap": null, "electronic_polarisability_Å3_per_formula_unit": null, "static_permittivity_tensor": null, "electronic_permittivity_tensor": null, "born_charges_e": null, "infrared_active_frequencies_cm-1": null, "permittivity_that_each_adds": null, "other_optical_frequencies_cm-1": null, "highest_polar_longitudinal_frequency_cm-1": null}, "structure": {"cell": {"a": 4.931, "c": 13.945}, "sites": [["Pd", "3a", 0, 0, 0], ["Rh", "3b", 0, 0, 0.5], ["F", "18f", 0.0118, 0.341, 0.2477]], "relaxed_in": "r²SCAN", "starting_structure": "a calculated one from the Open Quantum Materials Database"}, "ground_state": {"method": "r²SCAN", "program": "dft", "energy_above_hull_meV_per_atom": 14, "magnetic_order": "antiferromagnetic"}, "notes_on_the_results": {"notes": ["Those differ slightly, which adds to the error of any difference between the runs, and can by itself fail a check.", "No permittivity is given. In r²SCAN the gap is under 0.3 eV, so the crystal was relaxed again in PBEsol+U, with a U of 3.5 eV on Pd. These results are for that crystal, and the structure that is given is the one from which it began. The new cell is 3.9% larger. In PBEsol+U the crystal has no gap, so it screens a steady field completely.", "The remaining notes are on the crystal's structure and ground state.", "In its magnetic order, a distortion strains the crystal by up to 2.8% and shifts atoms by up to 0.05 Å, which is averaged out in the structure that is given.", "Without a U, the gap in r²SCAN of a compound with moments on an open d shell can be several times too narrow."]}, "run_times": {"this_property": ["PBEsol+U single point, 7 runs (16 atoms, spin-polarised): from 11 s (24 k-points, light settings) to 21 s (48 k-points) on 4 vCPUs (Intel Xeon), summing to 1.8 min.", "PBEsol+U single point (16 atoms, 420 k-points, spin-polarised): 40 s on 16 vCPUs (Intel Xeon).", "PBEsol+U search for the lowest filling of the orbitals, 2 runs (16 atoms, spin-polarised, light settings): 13 s (12 k-points) and 47 s (18 k-points) on 4 vCPUs (Intel Xeon).", "PBEsol+U single point (16 atoms, 48 k-points, spin-polarised): 35 s on 4 vCPUs (Intel Xeon).", "PBEsol+U relaxation (16 atoms, 200 k-points, spin-polarised, 9 steps): 52 s on 16 vCPUs (Intel Xeon).", "PBEsol+U single point with band energies (16 atoms, 420 k-points, bands at 562 k-points, spin-polarised): 2.1 min on 16 vCPUs (Intel Xeon).", "Together these used 72 vCPU-minutes."]}}